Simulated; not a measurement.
{"formula": "K5SrNbP4", "space_group": "Cc", "property": "refractive index and optical absorption", "method": {"name": "r²SCAN+rVV10 by independent particles, moved to HSE06's gap, without excitons, local fields, phonons or spin–orbit coupling", "program": "dft", "known_error": "In our tests on 54 crystals with direct gaps over 1.2 eV, it missed the refractive index measured below the gap by 3% on average, while Abbe numbers were about a quarter too high, and absorption near the edge was often only half the measured."}, "notes": ["The onsets share the error of HSE06's gap. In our tests on 150 semiconductors to which it gave 1 to 4 eV, HSE06 missed the measured gap by 0.3 eV on average, and was up to about 1 eV too narrow in ionic ones.", "Coordinates of k are in the reciprocal axes of the conventional cell.", "The remaining notes are on the crystal's structure and ground state.", "The gap in r²SCAN+rVV10 is typically 20 to 30% too narrow, by our tests."], "caution": "Some of these results are doubtful; see the notes after them.", "values": {"refractive_index_at_long_wavelengths": 2.42, "electronic_permittivity": 5.85, "refractive_index_at_589_nm": 3.03, "refractive_index_at_589_nm_by_polarisation": {"along b": 2.97, "at 23° from c": 3.05, "at 20° from a": 3.07}, "birefringence_at_long_wavelengths": 0.061, "birefringence_at_589_nm": 0.095, "abbe_number": null, "onset_of_direct_absorption_at_1_per_μm_eV": 2.09, "onset_above_band_gap_eV": 0.12, "onset_of_direct_absorption_at_10_per_μm_eV": 2.4, "direct_absorption_at_589_nm_per_μm": 1.6, "efficiency_of_an_ideal_solar_cell_0.5_μm_thick_by_direct_absorption_percent": 19.7}, "structure": {"cell": {"a": 10.024, "b": 17.544, "c": 7.701, "beta": 92.95}, "sites": [["K", "4a", 0, 0.0293, 0], ["K", "4a", 0.0071, 0.3617, 0.3181], ["K", "4a", 0.2286, 0.4294, 0.7771], ["K", "4a", 0.2914, 0.0687, 0.3407], ["K", "4a", 0.2961, 0.2651, 0.4975], ["Sr", "4a", 0.2036, 0.2354, 0.0051], ["Nb", "4a", 0.004, 0.1689, 0.6059], ["P", "4a", 0.0158, 0.1731, 0.2949], ["P", "4a", 0.198, 0.106, 0.7321], ["P", "4a", 0.2998, 0.3933, 0.1792], ["P", "4a", 0.4985, 0.2016, 0.2129]], "relaxed_in": "r²SCAN+rVV10", "starting_structure": "a guess, made by putting other elements into another crystal's structure, and relaxing or resizing it with learned potentials"}, "ground_state": {"method": "r²SCAN+rVV10", "program": "dft", "energy_above_hull_meV_per_atom": 0, "magnetic_order": "none"}, "notes_on_the_results": {"notes": ["Every transition is moved up by 0.47 eV, which makes the least direct gap 2.01 eV, as in HSE06. The band gap in HSE06 is 1.96 eV, and without phonons nothing is absorbed between the two.", "The transition across r²SCAN+rVV10's least direct gap, at the zone-boundary point k = (0, 1, 0), is forbidden or nearly so: its Kane energy 2|p|²/m is under 0.01 eV. The first transition at that point whose mean Kane energy is 1 eV or more lies 2.00 eV higher.", "The polarisations' onsets lie close together: their spread, from where one reaches 1 per μm to where all do, is 0.01 eV.", "Up to 9 eV, the mean ε₂, smoothed by 0.1 eV, has peaks of 7.1 at 2.8 eV, 6.5 at 3.5 eV and 6.4 at 4.5 eV.", "Light of 589 nm lies above the direct gap, so the index there is the real part of a complex one, which we haven't tested and which can change fast with the wavelength. The mean index rises by 0.4466 from 656 to 486 nm, for an Abbe number of 4.6, which doesn't count, since the crystal absorbs at or near those wavelengths.", "Sunlight (AM1.5G) offers 15.4 mA/cm² above the band gap of 1.96 eV, of which a film 500 nm thick on a mirror, with no reflection at its front, absorbs 12.9. With only the radiative loss of a perfect absorber with that gap, a film's efficiency would be 19.7%."]}, "run_times": {"this_property": ["HSE06 single point with band energies (22 atoms, 3×3×3 k-mesh, bands at 6 k-points): 26 s on 32 vCPUs (AMD EPYC).", "r²SCAN+rVV10 single point with independent-particle optics (22 atoms, 36 k-points, 226 bands, k·p interpolation between the k-points): 62 s on 16 vCPUs (Intel Xeon).", "r²SCAN+rVV10 single point with independent-particle optics (22 atoms, 36 k-points, 1 k-point for the optics, 62 empty bands): 32 s on 16 vCPUs (Intel Xeon).", "Together these used 39 vCPU-minutes."]}}